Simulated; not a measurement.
{"formula": "Ta3PtN", "space_group": "Cmcm", "property": "optical response and colour of a metal", "method": {"name": "r²SCAN", "program": "dft", "known_error": "In our tests on 21 metals, its reflectance near 633 nm missed the measured one by 4 percentage points in the median, but by 19 to 28 in copper, TiN and AuAl₂, and in an earlier test by 38 in VN."}, "notes": ["The spectrum is that of independent particles, without local fields or spin–orbit coupling. The free electrons' damping isn't calculated, but taken as 0.1 eV. The transitions between bands are smeared by 0.1 eV, and their lifetimes, which would smooth peaks and dips, are left out.", "A reflectance is a flat surface's at normal incidence, and the colour is that of its mirror reflection in daylight. They and ε are means over polarisations. The film is free-standing and has that mean ε, and the sunlight is AM1.5G. The sphere is far smaller than the wavelength, and a value for a range is a mean over photon energy.", "The lowest plasmon is taken as the first energy at which ε₁ rises through zero with an ε₂ under 2, or under 5 if that zero is sharp. The strongest peak of energy loss can lie far higher. Over 8 eV ε₁ often grazes zero, so the plasmon can be many eV wide, and another zero could have counted. Its energy hasn't been tested against measurement."], "structure": {"cell": {"a": 3.148, "b": 10.832, "c": 8.624}, "sites": [["Ta", "4c", 0, 0.0349, 0.25], ["Ta", "8f", 0, 0.3693, 0.0407], ["Pt", "4c", 0, 0.7492, 0.25], ["N", "4a", 0, 0, 0]], "relaxed_in": "r²SCAN", "starting_structure": "a calculated one from the Alexandria database"}, "values": {"unscreened_plasma_energy_of_free_electrons_eV": 3.45, "least_unscreened_plasma_energy_over_polarisations_eV": 2.98, "polarisation_of_plasmon_and_onset": "along a", "lowest_plasmon_eV": 20.94, "interband_onset_eV": null, "reflectance_percent": {"450 nm": 54, "550 nm": 57, "633 nm": 55, "650 nm": 55}, "permittivity_at_633_nm": {"ε1": 4.3, "ε2": 26}, "interband_ε2": {"0.5 eV": 80, "0.75 eV": 59, "1 eV": 40, "1.25 eV": 34, "1.5 eV": 29, "2 eV": 25, "3 eV": 17, "5 eV": 11}, "colour_CIELAB": {"L*": 80, "a*": -1, "b*": 1, "C*": 2}, "sunlight_absorbed_by_an_opaque_piece_percent": 41, "daylight_through_a_10_nm_film_percent": 18, "width_of_hyperbolic_range_eV": 0.0, "absorption_of_a_small_sphere_in_water_um2_per_um3": {"400 to 700 nm": 12, "700 to 1350 nm": 4.3}, "mean_interband_ε2_from_800_to_2500_nm": 46}, "ground_state": {"method": "r²SCAN", "program": "dft", "energy_above_hull_meV_per_atom": 57, "magnetic_order": "none"}, "notes_on_the_results": {"notes": ["The free electrons' plasma energy is 3.45 eV (4.1 along a, 3.1 along b and 3.0 along c). The plasmon is given for light polarised along a, where the crystal conducts best. That polarisation's ε₁ first rises through zero at 1.74 eV, but with an ε₂ of 24 that is too damped to count as a plasmon. The lowest zero that is sharp, or has little loss, is the plasmon at 20.94 eV.", "For light polarised along a, the ε₂ of the transitions between bands is already over 1 at 0.3 eV, the lowest energy that is looked at, so no onset is given. A clear window, in which it stays under 1 just above the plasmon, is looked for only where the plasmon lies under 5 eV.", "At 633 nm, depending on the polarisation, it reflects 56% along a, 57% along b and 54% along c, a contrast of 3 points.", "The absorption of a small sphere of it in water has no strong, clear peak between 0.5 and 5 eV, but rises to 42 μm² per μm³ by 5 eV. The sphere's plasmon needs ε₁ near −3.5 and a small ε₂.", "From 3.32 eV to 4.63 eV, ε₁ is negative for one polarisation and positive for another, and that is the widest of several such stretches. But to count as hyperbolic it has to be larger in size than ε₂ in both, and no such range is 0.05 eV wide. Within that stretch it comes nearest at 3.78 eV, where ε is −4.2 + 13i along a, 1.2 + 12i along b and 3.4 + 11i along c."]}, "run_times": {"this_property": ["r²SCAN single point with independent-particle optics (10 atoms, 432 k-points, 216-point k-mesh for the optics, 150 bands, k·p interpolation between the k-points): 2.1 min on 4 vCPUs (AMD EPYC)."]}}